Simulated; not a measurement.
{"formula": "Zr2AuZn", "space_group": "P4/mmm", "property": "Mössbauer parameters", "of": {"nucleus": "197Au"}, "method": {"name": "r²SCAN", "program": "dft", "known_error": "Those of linear gold(I) were 11 to 38% too small, and those of square-planar gold(III) up to 1.9 mm/s off, most of all where the measured one is near zero."}, "notes": ["Spin–orbit coupling is left out, which can move the gradients at and beside Au. In our tests it moved some heavy elements' by next to nothing, and Bi's in Bi₂Se₃ by over half.", "The line was fitted to shifts from −1.47 to +2.45 mm/s, so one outside that range may be further off."], "caution": "The crystal's structure or ground state is in some doubt; see the notes after the results.", "values": {"sites": {"Au": {"isomer_shift_mm_per_s": null, "quadrupole_splitting_mm_per_s": -1.85, "Vzz_1e21_V_per_m2": -17.5, "asymmetry": 0, "Vzz_axis": "along c"}}}, "structure": {"cell": {"a": 3.115, "c": 7.817}, "sites": [["Zr", "2g", 0, 0, 0.2586], ["Au", "1c", 0.5, 0.5, 0], ["Zn", "1d", 0.5, 0.5, 0.5]], "relaxed_in": "r²SCAN", "starting_structure": "a calculated one from the Alexandria database"}, "ground_state": {"method": "r²SCAN", "program": "dft", "energy_above_hull_meV_per_atom": 67, "magnetic_order": "none", "kind_of_order_is_decided_in_this_method": false}, "notes_on_the_results": {"notes": ["The parameters are for atoms at rest. Velocities are for the γ ray of 77.3 keV. The splitting has the sign of eQVzz, for the ground level's tabulated quadrupole moment Q of +547 mb (Stone, IAEA, INDC(NDS)-0833, 2021).", "At Au the isomer shift comes out as +4.90 mm/s.", "By Löwdin's projections in the DFT code, Au's d orbitals hold 9.57 electrons, and dxy + dx²−y² − (dxz + dyz)/2 − dz² is +0.03, with z along the axis of Vzz. These counts move charge from anions to cations, so they compare only between sites with like neighbours, and to about 0.03 electron. A positive imbalance makes Vzz more positive, but uneven p orbitals, which aren't counted, often outweigh it.", "The isomer shift is against a source in Pt, from the density at the nucleus by a straight line that is fitted to the measured shifts of 12 sites. It misses those by nearly a fifth of their range, so the shift isn't given as a value.", "The remaining notes are on the crystal's structure and ground state.", "The magnetic order is undecided, since the lowest states are too close to rank with confidence."]}, "run_times": {"this_property": ["r²SCAN single point with electric field gradients (4 atoms, 12,500 k-points): 50 s on 4 vCPUs (Intel Xeon).", "r²SCAN single point with electric field gradients on a coarser k-mesh as a check (4 atoms, 5,054 k-points): 44 s on 4 vCPUs (Intel Xeon).", "r²SCAN single point (4 atoms, 2,700 k-points): 17 s on 4 vCPUs (AMD EPYC).", "Together these used 7.4 vCPU-minutes."]}}